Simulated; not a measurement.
{"formula": "Ca2Cr2N3", "space_group": "C2/m", "property": "magnetic ground state among collinear orders", "method": {"name": "r²SCAN", "program": "dft", "known_error": "On metals of V to Ni other than oxides and halides in our tests, it told rightly whether a magnet has a net moment or is an antiferromagnet in 82 of 96, made strong magnets' net moments 14% too large on average, and gave moments to 13 of 22 that have no magnetic order. Its competing phases and elements may have used any of our builds. Put on one zero, their energies agreed within 0.13 meV per atom in nine of ten, but about one magnetic run in fifty ended in another state."}, "notes": ["The moments are spins alone, and a site's is that within a sphere whose radius is about 0.4 of its atom's shortest bond.", "A label such as N1 counts that element's sites, in the structure's order.", "Plain r²SCAN's moments in the antiferromagnetic metals that we tested were about right where the measured ones are large, but 1 to 2 μB too high where those are about 2 μB or less. Plain r²SCAN also gives moments, small or large, to many metals that have no magnetic order.", "r²SCAN puts the magnetic metals Cr, Fe and Co too low in energy beside many of their compounds, so this crystal's energy above the hull may be too high."], "caution": "Some of these results are doubtful; see the notes after them.", "structure": {"cell": {"a": 10.662, "b": 3.272, "c": 5.502, "beta": 104.74}, "sites": [["Ca", "4i", 0.3847, 0, 0.6683], ["Cr", "4i", 0.1515, 0, 0.8939], ["N", "2a", 0, 0, 0], ["N", "4i", 0.278, 0, 0.2308]], "relaxed_in": "r²SCAN", "starting_structure": "a calculated one from the Alexandria database"}, "values": {"magnetic_order": "antiferromagnetic", "kind_of_order_is_decided_in_this_method": true, "net_moment_μB_per_formula_unit": 0.0, "site_moments_μB": {"Cr": [1.87, -1.87], "N1": [0.21, -0.21]}, "list_of_orders": [{"order": "the ground state's order (spins opposed in all of the Cr–Cr pairs at 2.68 Å, none at 3.70 Å and all at 4.70 Å)", "energy_meV_per_magnetic_atom": -324}, {"order": "spins opposed in all of the Cr–Cr pairs at 2.68 Å, none at 3.70 Å and none at 4.70 Å", "energy_meV_per_magnetic_atom": -274}, {"order": "spins opposed in all of the Cr–Cr pairs at 2.68 Å, all at 3.70 Å and none at 4.70 Å", "energy_meV_per_magnetic_atom": -252}, {"order": "spins opposed in all of the Cr–Cr pairs at 2.68 Å, all at 3.70 Å and all at 4.70 Å", "energy_meV_per_magnetic_atom": -232}, {"order": "parallel spins", "energy_meV_per_magnetic_atom": 0}]}, "ground_state": {"method": "r²SCAN", "program": "dft", "energy_above_hull_meV_per_atom": 102}, "notes_on_the_results": {"notes": ["By their coarse meshes of k-points, the list's energies can be several meV off.", "Spins are opposed in all of the Cr–Cr pairs at 2.68 Å and in none at 3.27 Å. The pairs that N bridges at over 140° are Cr–N–Cr at 3.70 Å (180°), all parallel.", "This is the lowest state found from 27 collinear starts. The list's distances and energies, per Cr, are from rougher runs with fewer k-points, on one structure close to the final one. With the two compared states relaxed and with the full k-points, this state lies 214 meV per Cr below parallel spins. The list leaves out further states, from −61 up.", "Without a U, r²SCAN may turn an insulating nitride with moments into a metal: in our tests HSE06 opened a gap of over 0.3 eV in 12 of 40 such metals."]}}